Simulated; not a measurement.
{"formula": "Sn2NbCl8", "space_group": "C2/m", "property": "orbital make-up of the electronic states", "method": {"name": "r²SCAN+rVV10, with Löwdin's projections of the states", "program": "our DFT code", "known_error": "In our tests on 61 crystals, our DFT code and VASP agreed within 0.05 eV on a centre and 1 point on a share nine times in ten, but another choice of orbitals often changes a share by 10 to 60% of itself, and typically moves a centre by 0.1 eV, or by 0.3 for an early metal's d and 0.7 for a metal's p."}, "notes": ["Our DFT code projects the states on free atoms' orbitals, made orthogonal by Löwdin's method, and our own script averages over energy, so counts and shares are approximate.", "A shell's centre is the mean energy of the middle 80% of its filled states, over all its element's atoms, and its marks are the means around their 10% and 90% points. Its count includes its share of the bonds, so a formally empty shell has one too.", "Energies are from the valence-band top, and states are counted down to −17 eV. A shell may have gaps between its marks, so its centre is a mean and needn't be a level. Weight in a distant band can pull a mark far out, and the centre too.", "The shares of the highest filled and the lowest empty state are means over any states that are degenerate with them. Those within 0.3 eV can differ, since a flatter band nearby can outweigh that state.", "The rest of the states lies in shells that aren't named, such as most elements' outer s, or in no orbital, as between the atoms. Most metals' empty p shells aren't projected on, so their neighbours' counts and shares take in part of that weight.", "These states are calculated without spin–orbit coupling, which would split Sn 5p.", "The remaining notes are on the crystal's structure and ground state.", "Without a U, the gap in r²SCAN+rVV10 of a compound with moments on an open d shell can be several times too narrow.", "r²SCAN+rVV10 can choose the wrong magnetic order, or give one to a crystal that really has none."], "values": {"filled_shells": {"Sn 5s": {"electrons_per_atom": 1.9, "centre_eV": -5.74, "lower_mark_eV": -8.9, "upper_mark_eV": -1.8}, "Sn 5p": {"electrons_per_atom": 1.3, "centre_eV": null, "lower_mark_eV": null, "upper_mark_eV": -2.3}, "Nb 4d": {"electrons_per_atom": 3.5, "centre_eV": null, "lower_mark_eV": null, "upper_mark_eV": -0.2}, "Cl 3p": {"electrons_per_atom": 5.4, "centre_eV": -3.83, "lower_mark_eV": -5.7, "upper_mark_eV": -2.5}}, "shares_within_0.3_eV_of_the_valence_band_top_percent": {"Nb 4d": 66, "Cl 3p": 24, "Sn 5p": 5, "Sn 5s": 2, "the rest": 3}, "shares_within_0.3_eV_of_the_conduction_band_bottom_percent": {"Nb 4d": 69, "Cl 3p": 23, "Sn 5p": 4, "the rest": 4}, "shares_of_the_highest_filled_state_percent": {"Nb 4d": 62, "Cl 3p": 28, "Sn 5s": 4, "Sn 5p": 3, "the rest": 3}, "shares_of_the_lowest_empty_state_percent": {"Nb 4d": 68, "Cl 3p": 20, "Sn 5p": 7, "the rest": 5}}, "structure": {"cell": {"a": 12.043, "b": 8.914, "c": 6.07, "beta": 109.89}, "sites": [["Sn", "4i", 0.3578, 0, 0.7126], ["Nb", "2a", 0, 0, 0], ["Cl", "4i", 0.1141, 0, 0.7541], ["Cl", "4i", 0.4083, 0, 0.1707], ["Cl", "8j", 0.134, 0.1869, 0.2505]], "relaxed_in": "r²SCAN+rVV10", "starting_structure": "a calculated one from the Alexandria database"}, "ground_state": {"method": "r²SCAN+rVV10", "program": "our DFT code", "energy_above_hull_meV_per_atom": 44, "magnetic_order": "antiferromagnetic"}, "notes_on_the_results": {"notes": ["Part of Sn 5p lies far down, among the s bands, which pull its lower mark down to −16.2 eV, and can pull its centre too, which comes out at −6.20 eV, so neither is given as a value.", "Part of Nb 4d lies far down, among the s bands, which pull its lower mark down to −11.5 eV, and can pull its centre too, which comes out at −4.31 eV, so neither is given as a value."]}, "run_times": {"this_property": ["Our DFT code, r²SCAN+rVV10 single point with density of states (22 atoms, 60 k-points, 320-point k-mesh for the density of states, spin-polarised): 3.5 min on 16 vCPUs (Intel Xeon)."]}}